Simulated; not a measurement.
{"formula": "AcRhSbO6", "space_group": "P-31c", "property": "magnetocrystalline anisotropy and orbital moments", "method": {"name": "r²SCAN with spin–orbit coupling, by second variation with a local stand-in for r²SCAN's exchange–correlation kernel in the spins' response", "program": "dft", "known_error": "On 20 ferromagnetic metals in our tests, given their measured structures and orders, it had the measured easy direction for 15 and the anisotropy constant within a factor of two for 10, but another order can reverse its sign."}, "notes": ["These values belong to the calculated collinear order, which may well not be the real one, and another order would have others.", "The finest k-mesh has 1,568 points, with 146 empty bands and a smearing of 0.1 eV.", "The remaining notes are on the crystal's structure and ground state.", "Without a U, r²SCAN can turn an insulating oxide or halide with moments into a metal.", "The magnetic orders were compared without spin–orbit coupling, which is strong on Rh, and can change which is lowest.", "r²SCAN can give a metal moments that are too large, or that the real one lacks, and can choose the wrong order."], "caution": "The crystal's structure or ground state is in some doubt; see the notes after the results.", "values": {"anisotropy_constant_MJ_per_m3": null}, "structure": {"cell": {"a": 5.268, "c": 10.796}, "sites": [["Rh", "2c", "1/3", "2/3", 0.25], ["Ac", "2b", 0, 0, 0], ["Sb", "2d", "2/3", "1/3", 0.25], ["O", "12i", -0.0001, 0.3737, 0.1474]], "relaxed_in": "r²SCAN", "starting_structure": "a calculated one from the Alexandria database"}, "ground_state": {"method": "r²SCAN", "program": "dft", "energy_above_hull_meV_per_atom": 45, "magnetic_order": "ferromagnetic"}, "notes_on_the_results": {"notes": ["None of the figures below is given as a value, since it is an oxide or a halide that comes out as a metal, which is often false and then spoils the anisotropy.", "Spin–orbit coupling is added to the collinear state by second variation. In r²SCAN the spin moments within atomic spheres are Rh 0.51, O 0.06 μB. The net spin moment gives μ₀M = 0.09 T.", "The easy axis comes out as c. Spins at right angles to it, along [1 −1 0], cost 7.34 meV per magnetic atom more, so K = 9.07 MJ/m³, to within about 2.77 from the k-points and their smearing.", "Orbital moments within atomic spheres, in second variation, with the spins along c and then along [1 −1 0], and positive where parallel to the atom's spin: Rh 0.238 and 0.084; O 0.002 and 0.003 μB.", "The remaining notes are on the crystal's structure and ground state.", "The Rh ions lie on a symmetry axis and, by a rough count from the net moment, may have their d level partly filled. Uniform strains that split it led to no clearly lower state, but no run started from a Jahn–Teller distortion that alternates from ion to ion. So r²SCAN could have missed a gap that needs such a distortion, or an order of the orbitals or charges."]}, "run_times": {"this_property": ["r²SCAN single point with force-theorem magnetic anisotropy, 2 runs (18 atoms, 196 k-points, spin-polarised): 64 s and 81 s (1,568-point k-mesh for the non-self-consistent bands) on 16 vCPUs.", "pymatgen, Ewald sums of magnetic dipoles: 1 s on 4 vCPUs (Intel Xeon).", "Together these used 39 vCPU-minutes."]}}